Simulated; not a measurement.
{"material": "amorphous Ga₀.₉Zr₀.₁O₁.₅₅ on GaN", "family": "amorphous insulators on GaN and silicon carbide", "design": {"channel": "GaN", "host": "Ga", "guest": "Zr", "share": 0.1, "nitrogen": 0}, "what": "one periodic stack of amorphous Ga₀.₉Zr₀.₁O₁.₅₅ and GaN(0001), with two interfaces", "formula": "Ga164Zr5H18N120O85", "method": "Quenched from the melt with the learned potential PET-MAD, and partly relaxed in r²SCAN with the channel's inner planes held. The barriers use this stack's line-up, HSE06 edges for the channel, and dielectric-dependent PBE0 edges for the vibrating glass. The channel is two mirrored halves, whose backs are capped with hydrogen and face each other across a gap.", "check_against_measurements": {"summary": "Barriers for holes were compared with 18 photoemission values from three groups, mostly of simple oxides on GaN. A change of insulator within one group's values was 0.63 eV off, against 1.03 eV for predicting no change, but among the metal oxides alone it was hardly better than predicting no change. Barriers for electrons failed the same check (1.6 eV off, no better than no change), and oxynitrides, the interface's own dipole and the other properties are unchecked.", "properties": {"barrier for holes": {"bar": "missed, with an error in a change of 0.63 eV, where 0.5 was allowed and predicting no change gives 1.03", "least_change_taken_as_resolved": "0.65 eV"}}, "failed": {"barrier for electrons": "an error in a change of 1.63 eV, against a bar of 0.50 and 1.60 for predicting no change"}}, "known_limit": "Against 12 measured cases on GaN and SiC, ten of this method's conduction edges were within about 0.8 eV, as often high as low. MgO's was about 3 eV too low, and that of an oxide of Al and Ti 1.5 eV too high. So a change in the barrier for electrons between insulators was no better than predicting none.", "caveats": ["By our own rule, a cell is partly crystallised if its cations' strongest Bragg peak is over half a perfect crystal's. Glassy ones have 0.15 to 0.4 of it, and some lie between.", "The hybrid's gaps of these glasses can miss those of real films by about 2 eV either way. Silica's is 9.9 eV against a measured 8.9 (Afanas'ev and Stesmans, 2000), and MgO's barriers on GaN are 2.3 eV for holes and 0.1 for electrons, against a measured 1.2 and 2.8 (Supardan and colleagues, 2019)."], "against_photoemission": "This very pair wasn't compared. In the check's Ga₂O₃ on GaN, the insulator's conduction edge over the channel's valence edge is 0.38 eV below one group's measured value, and the barrier for holes is within 0.1 eV of one group's measured value. This design may miss by another amount.", "quench_ps": 13.8, "partly_crystallised": false, "strongest_bragg_peak_of_the_cations": 0.228, "barriers_ev": {"electrons": 0.656, "holes": 1.114}, "r2scan_gap_at_one_k_point_ev": 2.296, "largest_force_left_ev_angstrom": 0.071, "structure_from_learned_potential": {"lattice_angstrom": [[9.567, 5.524, 0.0], [-9.567, 5.524, 0.0], [0.0, 0.0, 46.5]], "sites_fractional": [["Ga", 0.0048, 0.5045, 0.6038], ["Ga", 0.1724, 0.8393, 0.6026], ["Ga", 0.0011, 0.001, 0.602], ["Ga", 0.1703, 0.334, 0.6028], ["Ga", 0.3386, 0.6687, 0.6029], ["Ga", 0.335, 0.1697, 0.6013], ["Ga", 0.506, 0.5001, 0.6034], ["Ga", 0.668, 0.8325, 0.6032], ["Ga", 0.5028, 0.0, 0.6021], ["Ga", 0.6683, 0.3333, 0.6047], ["Ga", 0.839, 0.6683, 0.6036], ["Ga", 0.8373, 0.1709, 0.6026], ["N", 0.1709, 0.6704, 0.5899], ["N", 0.3378, 0.0036, 0.5888], ["N", 0.1657, 0.1674, 0.5883], ["N", 0.3382, 0.5005, 0.59], ["N", 0.5044, 0.835, 0.5885], ["N", 0.5046, 0.3344, 0.5894], ["N", 0.6714, 0.6662, 0.5895], ["N", 0.8339, 0.0019, 0.5899], ["N", 0.6695, 0.1692, 0.5897], ["N", 0.8351, 0.4992, 0.5905], ["N", 0.0031, 0.8338, 0.589], ["N", 0.0049, 0.3378, 0.5898], ["Ga", 0.1672, 0.667, 0.5478], ["Ga", 0.3339, 0.0003, 0.5471], ["Ga", 0.1662, 0.1668, 0.5469], ["Ga", 0.3342, 0.5001, 0.5478], ["Ga", 0.5008, 0.8335, 0.5472], ["Ga", 0.5012, 0.3338, 0.5475], ["Ga", 0.6674, 0.6665, 0.5477], ["Ga", 0.833, 0.0, 0.5477], ["Ga", 0.6669, 0.1674, 0.5477], ["Ga", 0.8333, 0.4996, 0.5481], ["Ga", 0.0002, 0.833, 0.5474], ["Ga", 0.0008, 0.3342, 0.5477], ["N", 0.0, 0.5, 0.5338], ["N", 0.1667, 0.8333, 0.5338], ["N", 0.0, 0.0, 0.5338], ["N", 0.1667, 0.3333, 0.5338], ["N", 0.3333, 0.6667, 0.5338], ["N", 0.3333, 0.1667, 0.5338], ["N", 0.5, 0.5, 0.5338], ["N", 0.6667, 0.8333, 0.5338], ["N", 0.5, 0.0, 0.5338], ["N", 0.6667, 0.3333, 0.5338], ["N", 0.8333, 0.6667, 0.5338], ["N", 0.8333, 0.1667, 0.5338], ["Ga", 0.0, 0.5, 0.4917], ["Ga", 0.1667, 0.8333, 0.4917], ["Ga", 0.0, 0.0, 0.4917], ["Ga", 0.1667, 0.3333, 0.4917], ["Ga", 0.3333, 0.6667, 0.4917], ["Ga", 0.3333, 0.1667, 0.4917], ["Ga", 0.5, 0.5, 0.4917], ["Ga", 0.6667, 0.8333, 0.4917], ["Ga", 0.5, 0.0, 0.4917], ["Ga", 0.6667, 0.3333, 0.4917], ["Ga", 0.8333, 0.6667, 0.4917], ["Ga", 0.8333, 0.1667, 0.4917], ["N", 0.1667, 0.6667, 0.4779], ["N", 0.3333, 1.0, 0.4779], ["N", 0.1667, 0.1667, 0.4779], ["N", 0.3333, 0.5, 0.4779], ["N", 0.5, 0.8333, 0.4779], ["N", 0.5, 0.3333, 0.4779], ["N", 0.6667, 0.6667, 0.4779], ["N", 0.8333, 1.0, 0.4779], ["N", 0.6667, 0.1667, 0.4779], ["N", 0.8333, 0.5, 0.4779], ["N", 0.0, 0.8333, 0.4779], ["N", 1.0, 0.3333, 0.4779], ["Ga", 0.1667, 0.6667, 0.4358], ["Ga", 0.3333, 1.0, 0.4358], ["Ga", 0.1667, 0.1667, 0.4358], ["Ga", 0.3333, 0.5, 0.4358], ["Ga", 0.5, 0.8333, 0.4358], ["Ga", 0.5, 0.3333, 0.4358], ["Ga", 0.6667, 0.6667, 0.4358], ["Ga", 0.8333, 1.0, 0.4358], ["Ga", 0.6667, 0.1667, 0.4358], ["Ga", 0.8333, 0.5, 0.4358], ["Ga", 0.0, 0.8333, 0.4358], ["Ga", 1.0, 0.3333, 0.4358], ["N", 0.0, 0.5, 0.4221], ["N", 0.1667, 0.8333, 0.4221], ["N", 0.0, 0.0, 0.4221], ["N", 0.1667, 0.3333, 0.4221], ["N", 0.3333, 0.6667, 0.4221], ["N", 0.3333, 0.1667, 0.4221], ["N", 0.5, 0.5, 0.4221], ["N", 0.6667, 0.8333, 0.4221], ["N", 0.5, 0.0, 0.4221], ["N", 0.6667, 0.3333, 0.4221], ["N", 0.8333, 0.6667, 0.4221], ["N", 0.8333, 0.1667, 0.4221], ["Ga", 0.0, 0.5, 0.38], ["Ga", 0.1667, 0.8333, 0.38], ["Ga", 0.0, 0.0, 0.38], ["Ga", 0.1667, 0.3333, 0.38], ["Ga", 0.3333, 0.6667, 0.38], ["Ga", 0.3333, 0.1667, 0.38], ["Ga", 0.5, 0.5, 0.38], ["Ga", 0.6667, 0.8333, 0.38], ["Ga", 0.5, 0.0, 0.38], ["Ga", 0.6667, 0.3333, 0.38], ["Ga", 0.8333, 0.6667, 0.38], ["Ga", 0.8333, 0.1667, 0.38], ["N", 0.1667, 0.6667, 0.3662], ["N", 0.3333, 1.0, 0.3662], ["N", 0.1667, 0.1667, 0.3662], ["N", 0.3333, 0.5, 0.3662], ["N", 0.5, 0.8333, 0.3662], ["N", 0.5, 0.3333, 0.3662], ["N", 0.6667, 0.6667, 0.3662], ["N", 0.8333, 1.0, 0.3662], ["N", 0.6667, 0.1667, 0.3662], ["N", 0.8333, 0.5, 0.3662], ["N", 0.0, 0.8333, 0.3662], ["N", 1.0, 0.3333, 0.3662], ["H", 0.3333, 1.0, 0.3443], ["H", 0.1667, 0.1667, 0.3443], ["H", 0.3333, 0.5, 0.3443], ["H", 0.5, 0.8333, 0.3443], ["H", 0.6667, 0.6667, 0.3443], ["H", 0.6667, 0.1667, 0.3443], ["H", 0.8333, 0.5, 0.3443], ["H", 0.0, 0.8333, 0.3443], ["H", 1.0, 0.3333, 0.3443], ["Ga", 0.9961, 0.5023, 0.9981], ["Ga", 0.1654, 0.8384, 0.9991], ["Ga", 0.9953, 0.9977, 0.0005], ["Ga", 0.1596, 0.3284, 0.9997], ["Ga", 0.3257, 0.6587, 0.0022], ["Ga", 0.3278, 0.1667, 0.0019], ["Ga", 0.502, 0.4982, 0.0011], ["Ga", 0.6628, 0.8297, 0.0008], ["Ga", 0.4966, 0.9937, 0.0013], ["Ga", 0.6572, 0.3251, 0.9986], ["Ga", 0.8315, 0.6645, 0.0001], ["Ga", 0.8302, 0.1652, 0.0003], ["N", 0.1636, 0.6697, 0.0136], ["N", 0.3324, 0.0001, 0.0135], ["N", 0.1601, 0.1651, 0.0149], ["N", 0.3301, 0.4925, 0.0135], ["N", 0.4948, 0.8263, 0.0146], ["N", 0.4966, 0.3302, 0.0146], ["N", 0.6667, 0.666, 0.0144], ["N", 0.8283, 0.9974, 0.0138], ["N", 0.663, 0.1624, 0.0139], ["N", 0.8247, 0.4939, 0.0127], ["N", 0.9969, 0.8318, 0.0139], ["N", 0.9962, 0.335, 0.0133], ["Ga", 0.1657, 0.6672, 0.0555], ["Ga", 0.333, 0.9996, 0.0558], ["Ga", 0.1657, 0.1668, 0.0562], ["Ga", 0.3329, 0.4983, 0.0558], ["Ga", 0.4998, 0.8325, 0.0563], ["Ga", 0.5003, 0.333, 0.0561], ["Ga", 0.6673, 0.6668, 0.0561], ["Ga", 0.8329, 0.9998, 0.0558], ["Ga", 0.6666, 0.1668, 0.0557], ["Ga", 0.8322, 0.4988, 0.055], ["Ga", 0.9997, 0.8331, 0.0558], ["Ga", 0.9997, 0.3341, 0.0554], ["N", 0.0, 0.5, 0.0696], ["N", 0.1667, 0.8333, 0.0696], ["N", 0.0, 0.0, 0.0696], ["N", 0.1667, 0.3333, 0.0696], ["N", 0.3333, 0.6667, 0.0696], ["N", 0.3333, 0.1667, 0.0696], ["N", 0.5, 0.5, 0.0696], ["N", 0.6667, 0.8333, 0.0696], ["N", 0.5, 0.0, 0.0696], ["N", 0.6667, 0.3333, 0.0696], ["N", 0.8333, 0.6667, 0.0696], ["N", 0.8333, 0.1667, 0.0696], ["Ga", 0.0, 0.5, 0.1117], ["Ga", 0.1667, 0.8333, 0.1117], ["Ga", 0.0, 0.0, 0.1117], ["Ga", 0.1667, 0.3333, 0.1117], ["Ga", 0.3333, 0.6667, 0.1117], ["Ga", 0.3333, 0.1667, 0.1117], ["Ga", 0.5, 0.5, 0.1117], ["Ga", 0.6667, 0.8333, 0.1117], ["Ga", 0.5, 0.0, 0.1117], ["Ga", 0.6667, 0.3333, 0.1117], ["Ga", 0.8333, 0.6667, 0.1117], ["Ga", 0.8333, 0.1667, 0.1117], ["N", 0.1667, 0.6667, 0.1255], ["N", 0.3333, 1.0, 0.1255], ["N", 0.1667, 0.1667, 0.1255], ["N", 0.3333, 0.5, 0.1255], ["N", 0.5, 0.8333, 0.1255], ["N", 0.5, 0.3333, 0.1255], ["N", 0.6667, 0.6667, 0.1255], ["N", 0.8333, 1.0, 0.1255], ["N", 0.6667, 0.1667, 0.1255], ["N", 0.8333, 0.5, 0.1255], ["N", 0.0, 0.8333, 0.1255], ["N", 1.0, 0.3333, 0.1255], ["Ga", 0.1667, 0.6667, 0.1676], ["Ga", 0.3333, 1.0, 0.1676], ["Ga", 0.1667, 0.1667, 0.1676], ["Ga", 0.3333, 0.5, 0.1676], ["Ga", 0.5, 0.8333, 0.1676], ["Ga", 0.5, 0.3333, 0.1676], ["Ga", 0.6667, 0.6667, 0.1676], ["Ga", 0.8333, 1.0, 0.1676], ["Ga", 0.6667, 0.1667, 0.1676], ["Ga", 0.8333, 0.5, 0.1676], ["Ga", 0.0, 0.8333, 0.1676], ["Ga", 1.0, 0.3333, 0.1676], ["N", 0.0, 0.5, 0.1813], ["N", 0.1667, 0.8333, 0.1813], ["N", 0.0, 0.0, 0.1813], ["N", 0.1667, 0.3333, 0.1813], ["N", 0.3333, 0.6667, 0.1813], ["N", 0.3333, 0.1667, 0.1813], ["N", 0.5, 0.5, 0.1813], ["N", 0.6667, 0.8333, 0.1813], ["N", 0.5, 0.0, 0.1813], ["N", 0.6667, 0.3333, 0.1813], ["N", 0.8333, 0.6667, 0.1813], ["N", 0.8333, 0.1667, 0.1813], ["Ga", 0.0, 0.5, 0.2234], ["Ga", 0.1667, 0.8333, 0.2234], ["Ga", 0.0, 0.0, 0.2234], ["Ga", 0.1667, 0.3333, 0.2234], ["Ga", 0.3333, 0.6667, 0.2234], ["Ga", 0.3333, 0.1667, 0.2234], ["Ga", 0.5, 0.5, 0.2234], ["Ga", 0.6667, 0.8333, 0.2234], ["Ga", 0.5, 0.0, 0.2234], ["Ga", 0.6667, 0.3333, 0.2234], ["Ga", 0.8333, 0.6667, 0.2234], ["Ga", 0.8333, 0.1667, 0.2234], ["N", 0.1667, 0.6667, 0.2372], ["N", 0.3333, 1.0, 0.2372], ["N", 0.1667, 0.1667, 0.2372], ["N", 0.3333, 0.5, 0.2372], ["N", 0.5, 0.8333, 0.2372], ["N", 0.5, 0.3333, 0.2372], ["N", 0.6667, 0.6667, 0.2372], ["N", 0.8333, 1.0, 0.2372], ["N", 0.6667, 0.1667, 0.2372], ["N", 0.8333, 0.5, 0.2372], ["N", 0.0, 0.8333, 0.2372], ["N", 1.0, 0.3333, 0.2372], ["H", 0.3333, 1.0, 0.2591], ["H", 0.1667, 0.1667, 0.2591], ["H", 0.3333, 0.5, 0.2591], ["H", 0.5, 0.8333, 0.2591], ["H", 0.6667, 0.6667, 0.2591], ["H", 0.6667, 0.1667, 0.2591], ["H", 0.8333, 0.5, 0.2591], ["H", 0.0, 0.8333, 0.2591], ["H", 1.0, 0.3333, 0.2591], ["O", 0.2497, 0.3555, 0.7425], ["Ga", 0.7161, 0.4039, 0.8779], ["Ga", 0.8407, 0.1021, 0.7095], ["O", 0.1836, 0.9848, 0.7366], ["O", 0.0494, 0.7251, 0.907], ["O", 0.698, 0.0493, 0.8436], ["O", 0.6741, 0.8056, 0.6421], ["O", 0.0854, 0.2229, 0.7954], ["O", 0.1876, 0.8593, 0.6427], ["O", 0.1042, 0.105, 0.9134], ["O", 0.4011, 0.9888, 0.6943], ["O", 0.1517, 0.8664, 0.9592], ["O", 0.0061, 0.7198, 0.814], ["O", 0.3557, 0.1164, 0.9132], ["O", 0.1466, 0.5194, 0.9084], ["O", 0.102, 0.9638, 0.797], ["Ga", 0.413, 0.8268, 0.781], ["O", 0.6535, 0.6716, 0.9057], ["O", 0.9622, 0.0182, 0.8499], ["Ga", 0.0217, 0.675, 0.6665], ["Ga", 0.988, 0.1583, 0.9415], ["O", 0.6917, 0.6821, 0.6867], ["O", 0.3134, 0.4817, 0.8097], ["Ga", 0.2429, 0.491, 0.9379], ["O", 0.2449, 0.2196, 0.8469], ["Ga", 0.1775, 0.6881, 0.8912], ["Ga", 0.6634, 0.1589, 0.6589], ["O", 0.2401, 0.1562, 0.6891], ["O", 0.0061, 0.0207, 0.9614], ["O", 0.4886, 0.4419, 0.7702], ["O", 0.9951, 0.9809, 0.6415], ["Ga", 0.273, 0.0434, 0.7719], ["O", 0.0503, 0.6951, 0.7371], ["Ga", 0.2819, 0.3477, 0.7815], ["O", 0.3526, 0.7667, 0.8193], ["O", 0.9367, 0.1941, 0.9058], ["Ga", 0.9067, 0.1136, 0.7786], ["Ga", 0.5906, 0.6344, 0.7737], ["O", 0.2199, 0.5513, 0.7286], ["O", 0.856, 0.6674, 0.6441], ["Ga", 0.3736, 0.5266, 0.7236], ["O", 0.1624, 0.3326, 0.6433], ["O", 0.8424, 0.6843, 0.9595], ["O", 0.3204, 0.925, 0.7895], ["Ga", 0.9186, 0.8098, 0.7915], ["O", 0.8232, 0.1574, 0.9601], ["Ga", 0.5538, 0.3548, 0.7458], ["O", 0.0163, 0.5115, 0.6441], ["Ga", 0.0492, 0.1459, 0.8798], ["O", 0.3884, 0.8353, 0.7418], ["O", 0.9925, 0.2924, 0.6956], ["O", 0.3318, 0.6457, 0.9625], ["Ga", 0.7747, 0.9437, 0.8349], ["O", 0.1333, 0.3295, 0.9593], ["O", 0.5118, 0.0029, 0.6419], ["O", 0.1185, 0.6411, 0.8525], ["O", 0.6863, 0.951, 0.7338], ["Ga", 0.84, 0.8363, 0.663], ["O", 0.3166, 0.2036, 0.7928], ["Ga", 0.8054, 0.3397, 0.7782], ["O", 0.9608, 0.1587, 0.7412], ["O", 0.5127, 0.9711, 0.9617], ["Ga", 0.6575, 0.1419, 0.9448], ["O", 0.5554, 0.6535, 0.7354], ["Ga", 0.7166, 0.2028, 0.826], ["Ga", 0.6812, 0.6667, 0.9434], ["O", 0.3789, 0.5721, 0.8621], ["O", 0.5469, 0.4975, 0.9624], ["O", 0.6606, 0.322, 0.6459], ["Ga", 0.4453, 0.6707, 0.8272], ["Zr", 0.4564, 0.2462, 0.8264], ["O", 0.8498, 0.9498, 0.6943], ["Ga", 0.7227, 0.809, 0.7209], ["O", 0.3683, 0.6924, 0.6414], ["O", 0.8404, 0.2027, 0.6423], ["O", 0.4374, 0.1652, 0.7452], ["O", 0.7363, 0.6562, 0.7971], ["Ga", 0.1052, 0.1026, 0.8204], ["O", 0.0908, 0.3189, 0.8625], ["Ga", 0.4857, 0.8059, 0.9457], ["Zr", 0.2219, 0.8387, 0.8311], ["Ga", 0.22, 0.7143, 0.7236], ["O", 0.4257, 0.7424, 0.9102], ["O", 0.3649, 0.4448, 0.9183], ["O", 0.8627, 0.801, 0.7466], ["Ga", 0.5072, 0.6721, 0.6641], ["O", 0.309, 0.1815, 0.963], ["Zr", 0.4599, 0.3241, 0.9343], ["Ga", 0.0065, 0.6888, 0.9439], ["O", 0.6084, 0.39, 0.9071], ["Ga", 0.94, 0.5551, 0.8381], ["O", 0.6395, 0.754, 0.8422], ["O", 0.8832, 0.4143, 0.8742], ["Ga", 0.4749, 0.6165, 0.8965], ["O", 0.8661, 0.3935, 0.816], ["O", 0.8477, 0.9439, 0.7978], ["O", 0.0207, 0.8416, 0.685], ["Ga", 0.0778, 0.3536, 0.7327], ["O", 0.6407, 0.7985, 0.9608], ["O", 0.8675, 0.5366, 0.6919], ["Ga", 0.3368, 0.0951, 0.7119], ["O", 0.0069, 0.5405, 0.9602], ["O", 0.7428, 0.4335, 0.7537], ["O", 0.1906, 0.7142, 0.6848], ["Ga", 0.3601, 0.8397, 0.6643], ["Ga", 0.2656, 0.3973, 0.846], ["O", 0.3108, 0.8565, 0.8752], ["O", 0.3066, 0.1745, 0.6398], ["Ga", 0.1589, 0.0086, 0.6599], ["Ga", 0.1763, 0.0316, 0.94], ["O", 0.602, 0.2442, 0.8009], ["Zr", 0.6739, 0.4913, 0.6734], ["O", 0.5633, 0.3834, 0.7056], ["O", 0.4832, 0.7988, 0.6882], ["O", 0.5979, 0.2358, 0.8579], ["Ga", 0.9007, 0.516, 0.73], ["O", 0.6105, 0.0931, 0.9081], ["O", 0.5211, 0.7418, 0.789], ["O", 0.3778, 0.4932, 0.6851], ["O", 0.6874, 0.1213, 0.696], ["O", 0.6117, 0.2711, 0.9601], ["Ga", 0.0006, 0.3683, 0.8899], ["Ga", 0.0169, 0.8407, 0.725], ["Ga", 0.5364, 0.9473, 0.714], ["Zr", 0.4496, 0.0576, 0.8845], ["O", 0.7757, 0.1629, 0.7869], ["O", 0.9531, 0.4038, 0.7496], ["O", 0.3431, 0.0462, 0.8429], ["O", 0.5142, 0.4407, 0.8381], ["Ga", 0.012, 0.3498, 0.6586], ["Ga", 0.312, 0.3232, 0.6638], ["O", 0.791, 0.566, 0.8553], ["Ga", 0.6757, 0.608, 0.8359], ["O", 0.5114, 0.4872, 0.6436]]}, "structure_after_r2scan": {"lattice_angstrom": [[9.567, 5.524, 0.0], [-9.567, 5.524, 0.0], [0.0, 0.0, 46.5]], "sites_fractional": [["Ga", 0.0041, 0.5039, 0.604], ["Ga", 0.1718, 0.8387, 0.6027], ["Ga", 0.0005, 0.0002, 0.6022], ["Ga", 0.1696, 0.3331, 0.603], ["Ga", 0.338, 0.6683, 0.6031], ["Ga", 0.3345, 0.1687, 0.6014], ["Ga", 0.5052, 0.4987, 0.6035], ["Ga", 0.6671, 0.8313, 0.6034], ["Ga", 0.5025, 0.9994, 0.6023], ["Ga", 0.6676, 0.3324, 0.6048], ["Ga", 0.8383, 0.6676, 0.6038], ["Ga", 0.8366, 0.17, 0.6028], ["N", 0.1705, 0.6698, 0.59], ["N", 0.3376, 0.0029, 0.5889], ["N", 0.1652, 0.1667, 0.5884], ["N", 0.3378, 0.5, 0.5901], ["N", 0.5041, 0.8345, 0.5887], ["N", 0.5043, 0.3333, 0.5893], ["N", 0.6708, 0.6654, 0.5896], ["N", 0.8333, 0.0012, 0.59], ["N", 0.6692, 0.1686, 0.5897], ["N", 0.8347, 0.4987, 0.5905], ["N", 0.0026, 0.8334, 0.5891], ["N", 0.0044, 0.3372, 0.5899], ["Ga", 0.1672, 0.6671, 0.5478], ["Ga", 0.3339, 0.0002, 0.5472], ["Ga", 0.1661, 0.1668, 0.547], ["Ga", 0.3342, 0.5001, 0.5479], ["Ga", 0.5008, 0.8336, 0.5473], ["Ga", 0.5012, 0.3338, 0.5475], ["Ga", 0.6673, 0.6664, 0.5478], ["Ga", 0.8329, 1.0, 0.5478], ["Ga", 0.6668, 0.1673, 0.5477], ["Ga", 0.8332, 0.4997, 0.5481], ["Ga", 0.0001, 0.8329, 0.5474], ["Ga", 0.0009, 0.3342, 0.5477], ["N", 0.0, 0.5, 0.5338], ["N", 0.1667, 0.8333, 0.5338], ["N", 0.0, 0.0, 0.5338], ["N", 0.1667, 0.3333, 0.5338], ["N", 0.3333, 0.6667, 0.5338], ["N", 0.3333, 0.1667, 0.5338], ["N", 0.5, 0.5, 0.5338], ["N", 0.6667, 0.8333, 0.5338], ["N", 0.5, 0.0, 0.5338], ["N", 0.6667, 0.3333, 0.5338], ["N", 0.8333, 0.6667, 0.5338], ["N", 0.8333, 0.1667, 0.5338], ["Ga", 0.0, 0.5, 0.4917], ["Ga", 0.1667, 0.8333, 0.4917], ["Ga", 0.0, 0.0, 0.4917], ["Ga", 0.1667, 0.3333, 0.4917], ["Ga", 0.3333, 0.6667, 0.4917], ["Ga", 0.3333, 0.1667, 0.4917], ["Ga", 0.5, 0.5, 0.4917], ["Ga", 0.6667, 0.8333, 0.4917], ["Ga", 0.5, 0.0, 0.4917], ["Ga", 0.6667, 0.3333, 0.4917], ["Ga", 0.8333, 0.6667, 0.4917], ["Ga", 0.8333, 0.1667, 0.4917], ["N", 0.1667, 0.6667, 0.4779], ["N", 0.3333, 1.0, 0.4779], ["N", 0.1667, 0.1667, 0.4779], ["N", 0.3333, 0.5, 0.4779], ["N", 0.5, 0.8333, 0.4779], ["N", 0.5, 0.3333, 0.4779], ["N", 0.6667, 0.6667, 0.4779], ["N", 0.8333, 1.0, 0.4779], ["N", 0.6667, 0.1667, 0.4779], ["N", 0.8333, 0.5, 0.4779], ["N", 0.0, 0.8333, 0.4779], ["N", 1.0, 0.3333, 0.4779], ["Ga", 0.1667, 0.6667, 0.4358], ["Ga", 0.3333, 1.0, 0.4358], ["Ga", 0.1667, 0.1667, 0.4358], ["Ga", 0.3333, 0.5, 0.4358], ["Ga", 0.5, 0.8333, 0.4358], ["Ga", 0.5, 0.3333, 0.4358], ["Ga", 0.6667, 0.6667, 0.4358], ["Ga", 0.8333, 1.0, 0.4358], ["Ga", 0.6667, 0.1667, 0.4358], ["Ga", 0.8333, 0.5, 0.4358], ["Ga", 0.0, 0.8333, 0.4358], ["Ga", 1.0, 0.3333, 0.4358], ["N", 0.0, 0.5, 0.4221], ["N", 0.1667, 0.8333, 0.4221], ["N", 0.0, 0.0, 0.4221], ["N", 0.1667, 0.3333, 0.4221], ["N", 0.3333, 0.6667, 0.4221], ["N", 0.3333, 0.1667, 0.4221], ["N", 0.5, 0.5, 0.4221], ["N", 0.6667, 0.8333, 0.4221], ["N", 0.5, 0.0, 0.4221], ["N", 0.6667, 0.3333, 0.4221], ["N", 0.8333, 0.6667, 0.4221], ["N", 0.8333, 0.1667, 0.4221], ["Ga", 0.0, 0.5, 0.38], ["Ga", 0.1667, 0.8333, 0.38], ["Ga", 0.0, 0.0, 0.38], ["Ga", 0.1667, 0.3333, 0.38], ["Ga", 0.3333, 0.6667, 0.38], ["Ga", 0.3333, 0.1667, 0.38], ["Ga", 0.5, 0.5, 0.38], ["Ga", 0.6667, 0.8333, 0.38], ["Ga", 0.5, 0.0, 0.38], ["Ga", 0.6667, 0.3333, 0.38], ["Ga", 0.8333, 0.6667, 0.38], ["Ga", 0.8333, 0.1667, 0.38], ["N", 0.1667, 0.6667, 0.3662], ["N", 0.3333, 1.0, 0.3662], ["N", 0.1667, 0.1667, 0.3662], ["N", 0.3333, 0.5, 0.3662], ["N", 0.5, 0.8333, 0.3662], ["N", 0.5, 0.3333, 0.3662], ["N", 0.6667, 0.6667, 0.3662], ["N", 0.8333, 1.0, 0.3662], ["N", 0.6667, 0.1667, 0.3662], ["N", 0.8333, 0.5, 0.3662], ["N", 0.0, 0.8333, 0.3662], ["N", 1.0, 0.3333, 0.3662], ["H", 0.3333, 1.0, 0.3443], ["H", 0.1667, 0.1667, 0.3443], ["H", 0.3333, 0.5, 0.3443], ["H", 0.5, 0.8333, 0.3443], ["H", 0.6667, 0.6667, 0.3443], ["H", 0.6667, 0.1667, 0.3443], ["H", 0.8333, 0.5, 0.3443], ["H", 0.0, 0.8333, 0.3443], ["H", 1.0, 0.3333, 0.3443], ["Ga", 0.9972, 0.5042, 0.9983], ["Ga", 0.1663, 0.8401, 0.9992], ["Ga", 0.9965, 0.9997, 0.0005], ["Ga", 0.1611, 0.3309, 0.9995], ["Ga", 0.3272, 0.6612, 0.0019], ["Ga", 0.329, 0.1688, 0.0017], ["Ga", 0.503, 0.4998, 0.0009], ["Ga", 0.6642, 0.8312, 0.0008], ["Ga", 0.498, 0.9956, 0.0012], ["Ga", 0.6583, 0.3271, 0.9984], ["Ga", 0.8323, 0.6662, 0.0002], ["Ga", 0.831, 0.1669, 0.0003], ["N", 0.1653, 0.6716, 0.0136], ["N", 0.3337, 0.0021, 0.0134], ["N", 0.1615, 0.1672, 0.0148], ["N", 0.3315, 0.4948, 0.0134], ["N", 0.4962, 0.8282, 0.0145], ["N", 0.4978, 0.332, 0.0145], ["N", 0.6675, 0.6674, 0.0144], ["N", 0.8292, 0.9991, 0.0138], ["N", 0.6639, 0.1644, 0.0139], ["N", 0.8258, 0.4956, 0.0128], ["N", 0.998, 0.8336, 0.014], ["N", 0.9974, 0.3367, 0.0132], ["Ga", 0.1659, 0.6675, 0.0555], ["Ga", 0.3331, 0.9999, 0.0557], ["Ga", 0.1658, 0.1672, 0.0561], ["Ga", 0.3329, 0.4985, 0.0557], ["Ga", 0.4998, 0.8327, 0.0562], ["Ga", 0.5004, 0.3332, 0.056], ["Ga", 0.6673, 0.6669, 0.056], ["Ga", 0.833, 0.0, 0.0557], ["Ga", 0.6667, 0.167, 0.0557], ["Ga", 0.8321, 0.4989, 0.055], ["Ga", 0.9998, 0.8334, 0.0557], ["Ga", 0.9998, 0.3343, 0.0553], ["N", 0.0, 0.5, 0.0696], ["N", 0.1667, 0.8333, 0.0696], ["N", 0.0, 0.0, 0.0696], ["N", 0.1667, 0.3333, 0.0696], ["N", 0.3333, 0.6667, 0.0696], ["N", 0.3333, 0.1667, 0.0696], ["N", 0.5, 0.5, 0.0696], ["N", 0.6667, 0.8333, 0.0696], ["N", 0.5, 0.0, 0.0696], ["N", 0.6667, 0.3333, 0.0696], ["N", 0.8333, 0.6667, 0.0696], ["N", 0.8333, 0.1667, 0.0696], ["Ga", 0.0, 0.5, 0.1117], ["Ga", 0.1667, 0.8333, 0.1117], ["Ga", 0.0, 0.0, 0.1117], ["Ga", 0.1667, 0.3333, 0.1117], ["Ga", 0.3333, 0.6667, 0.1117], ["Ga", 0.3333, 0.1667, 0.1117], ["Ga", 0.5, 0.5, 0.1117], ["Ga", 0.6667, 0.8333, 0.1117], ["Ga", 0.5, 0.0, 0.1117], ["Ga", 0.6667, 0.3333, 0.1117], ["Ga", 0.8333, 0.6667, 0.1117], ["Ga", 0.8333, 0.1667, 0.1117], ["N", 0.1667, 0.6667, 0.1255], ["N", 0.3333, 1.0, 0.1255], ["N", 0.1667, 0.1667, 0.1255], ["N", 0.3333, 0.5, 0.1255], ["N", 0.5, 0.8333, 0.1255], ["N", 0.5, 0.3333, 0.1255], ["N", 0.6667, 0.6667, 0.1255], ["N", 0.8333, 1.0, 0.1255], ["N", 0.6667, 0.1667, 0.1255], ["N", 0.8333, 0.5, 0.1255], ["N", 0.0, 0.8333, 0.1255], ["N", 1.0, 0.3333, 0.1255], ["Ga", 0.1667, 0.6667, 0.1676], ["Ga", 0.3333, 1.0, 0.1676], ["Ga", 0.1667, 0.1667, 0.1676], ["Ga", 0.3333, 0.5, 0.1676], ["Ga", 0.5, 0.8333, 0.1676], ["Ga", 0.5, 0.3333, 0.1676], ["Ga", 0.6667, 0.6667, 0.1676], ["Ga", 0.8333, 1.0, 0.1676], ["Ga", 0.6667, 0.1667, 0.1676], ["Ga", 0.8333, 0.5, 0.1676], ["Ga", 0.0, 0.8333, 0.1676], ["Ga", 1.0, 0.3333, 0.1676], ["N", 0.0, 0.5, 0.1813], ["N", 0.1667, 0.8333, 0.1813], ["N", 0.0, 0.0, 0.1813], ["N", 0.1667, 0.3333, 0.1813], ["N", 0.3333, 0.6667, 0.1813], ["N", 0.3333, 0.1667, 0.1813], ["N", 0.5, 0.5, 0.1813], ["N", 0.6667, 0.8333, 0.1813], ["N", 0.5, 0.0, 0.1813], ["N", 0.6667, 0.3333, 0.1813], ["N", 0.8333, 0.6667, 0.1813], ["N", 0.8333, 0.1667, 0.1813], ["Ga", 0.0, 0.5, 0.2234], ["Ga", 0.1667, 0.8333, 0.2234], ["Ga", 0.0, 0.0, 0.2234], ["Ga", 0.1667, 0.3333, 0.2234], ["Ga", 0.3333, 0.6667, 0.2234], ["Ga", 0.3333, 0.1667, 0.2234], ["Ga", 0.5, 0.5, 0.2234], ["Ga", 0.6667, 0.8333, 0.2234], ["Ga", 0.5, 0.0, 0.2234], ["Ga", 0.6667, 0.3333, 0.2234], ["Ga", 0.8333, 0.6667, 0.2234], ["Ga", 0.8333, 0.1667, 0.2234], ["N", 0.1667, 0.6667, 0.2372], ["N", 0.3333, 1.0, 0.2372], ["N", 0.1667, 0.1667, 0.2372], ["N", 0.3333, 0.5, 0.2372], ["N", 0.5, 0.8333, 0.2372], ["N", 0.5, 0.3333, 0.2372], ["N", 0.6667, 0.6667, 0.2372], ["N", 0.8333, 1.0, 0.2372], ["N", 0.6667, 0.1667, 0.2372], ["N", 0.8333, 0.5, 0.2372], ["N", 0.0, 0.8333, 0.2372], ["N", 1.0, 0.3333, 0.2372], ["H", 0.3333, 1.0, 0.2591], ["H", 0.1667, 0.1667, 0.2591], ["H", 0.3333, 0.5, 0.2591], ["H", 0.5, 0.8333, 0.2591], ["H", 0.6667, 0.6667, 0.2591], ["H", 0.6667, 0.1667, 0.2591], ["H", 0.8333, 0.5, 0.2591], ["H", 0.0, 0.8333, 0.2591], ["H", 1.0, 0.3333, 0.2591], ["O", 0.2461, 0.3549, 0.7424], ["Ga", 0.714, 0.4032, 0.877], ["Ga", 0.8392, 0.1019, 0.7096], ["O", 0.1824, 0.9849, 0.7365], ["O", 0.0484, 0.7307, 0.9073], ["O", 0.6905, 0.0455, 0.8425], ["O", 0.6723, 0.8039, 0.6423], ["O", 0.0821, 0.2231, 0.7954], ["O", 0.1863, 0.859, 0.6428], ["O", 0.104, 0.1096, 0.9134], ["O", 0.3997, 0.989, 0.6944], ["O", 0.1514, 0.8696, 0.9595], ["O", 0.0028, 0.7197, 0.8129], ["O", 0.3525, 0.1145, 0.9133], ["O", 0.1471, 0.5252, 0.9083], ["O", 0.1012, 0.9647, 0.7977], ["Ga", 0.4123, 0.8302, 0.7812], ["O", 0.6551, 0.6707, 0.9055], ["O", 0.9567, 0.021, 0.8499], ["Ga", 0.0215, 0.6754, 0.6666], ["Ga", 0.9897, 0.1629, 0.9416], ["O", 0.6906, 0.6817, 0.6869], ["O", 0.3117, 0.4812, 0.8098], ["Ga", 0.2445, 0.4964, 0.9375], ["O", 0.2446, 0.2192, 0.8462], ["Ga", 0.173, 0.6916, 0.8907], ["Ga", 0.6634, 0.1589, 0.659], ["O", 0.2403, 0.158, 0.689], ["O", 0.0078, 0.0256, 0.9616], ["O", 0.4858, 0.4437, 0.77], ["O", 0.994, 0.9809, 0.6417], ["Ga", 0.2713, 0.0452, 0.7717], ["O", 0.0485, 0.6949, 0.737], ["Ga", 0.2778, 0.3477, 0.7814], ["O", 0.3466, 0.7653, 0.8189], ["O", 0.935, 0.1989, 0.9062], ["Ga", 0.9036, 0.1143, 0.7786], ["Ga", 0.5874, 0.6356, 0.7737], ["O", 0.2175, 0.5516, 0.729], ["O", 0.8548, 0.6674, 0.6442], ["Ga", 0.3707, 0.526, 0.7237], ["O", 0.1625, 0.333, 0.6435], ["O", 0.8424, 0.6855, 0.9597], ["O", 0.3236, 0.9316, 0.7897], ["Ga", 0.9162, 0.8097, 0.7909], ["O", 0.8244, 0.1608, 0.9602], ["Ga", 0.5511, 0.3572, 0.7455], ["O", 0.0155, 0.5111, 0.6442], ["Ga", 0.0412, 0.1454, 0.8802], ["O", 0.3864, 0.8368, 0.742], ["O", 0.9892, 0.2935, 0.6958], ["O", 0.3351, 0.6505, 0.9622], ["Ga", 0.7697, 0.9418, 0.8344], ["O", 0.1356, 0.3347, 0.9592], ["O", 0.512, 0.0028, 0.642], ["O", 0.1145, 0.6457, 0.8522], ["O", 0.6847, 0.9511, 0.7339], ["Ga", 0.8392, 0.8357, 0.6633], ["O", 0.3158, 0.2058, 0.7921], ["Ga", 0.7982, 0.339, 0.7781], ["O", 0.9588, 0.1592, 0.7413], ["O", 0.5163, 0.9743, 0.9618], ["Ga", 0.6587, 0.1455, 0.9445], ["O", 0.5523, 0.6556, 0.7355], ["Ga", 0.7118, 0.2014, 0.8255], ["Ga", 0.6815, 0.6673, 0.9433], ["O", 0.3776, 0.5735, 0.8621], ["O", 0.5467, 0.4984, 0.9622], ["O", 0.661, 0.3218, 0.6459], ["Ga", 0.44, 0.6702, 0.8269], ["Zr", 0.4541, 0.2461, 0.8257], ["O", 0.8479, 0.9496, 0.6944], ["Ga", 0.7208, 0.8088, 0.721], ["O", 0.3673, 0.6928, 0.6417], ["O", 0.8401, 0.2025, 0.6425], ["O", 0.4365, 0.1675, 0.7448], ["O", 0.7325, 0.6571, 0.7971], ["Ga", 0.1011, 0.103, 0.8207], ["O", 0.0931, 0.3211, 0.8631], ["Ga", 0.4905, 0.8103, 0.9453], ["Zr", 0.2194, 0.8416, 0.8306], ["Ga", 0.2188, 0.7148, 0.7238], ["O", 0.4336, 0.7484, 0.9099], ["O", 0.3656, 0.4485, 0.9181], ["O", 0.8625, 0.8021, 0.7467], ["Ga", 0.5059, 0.6737, 0.6647], ["O", 0.3106, 0.1843, 0.9629], ["Zr", 0.4585, 0.3261, 0.9337], ["Ga", 0.0069, 0.6919, 0.9441], ["O", 0.6028, 0.385, 0.9059], ["Ga", 0.937, 0.5561, 0.8372], ["O", 0.6357, 0.7536, 0.8423], ["O", 0.8832, 0.4175, 0.8743], ["Ga", 0.4774, 0.6196, 0.896], ["O", 0.862, 0.3928, 0.8159], ["O", 0.8458, 0.9443, 0.7976], ["O", 0.0198, 0.8423, 0.6849], ["Ga", 0.0746, 0.3542, 0.7328], ["O", 0.6431, 0.8, 0.9609], ["O", 0.8668, 0.5374, 0.6918], ["Ga", 0.3356, 0.0957, 0.7118], ["O", 0.0086, 0.5443, 0.9605], ["O", 0.7401, 0.4367, 0.7534], ["O", 0.1898, 0.7146, 0.685], ["Ga", 0.3589, 0.8402, 0.6645], ["Ga", 0.2676, 0.3973, 0.8463], ["O", 0.3097, 0.858, 0.8749], ["O", 0.3056, 0.174, 0.6397], ["Ga", 0.1581, 0.0098, 0.66], ["Ga", 0.1773, 0.0346, 0.9396], ["O", 0.6, 0.2469, 0.7998], ["Zr", 0.6732, 0.4907, 0.6732], ["O", 0.5614, 0.3846, 0.7053], ["O", 0.482, 0.8002, 0.6884], ["O", 0.5983, 0.2353, 0.8569], ["Ga", 0.8983, 0.5159, 0.73], ["O", 0.6095, 0.0954, 0.908], ["O", 0.5185, 0.7433, 0.789], ["O", 0.3772, 0.4951, 0.6852], ["O", 0.6861, 0.1218, 0.6962], ["O", 0.6137, 0.2746, 0.96], ["Ga", 0.0022, 0.373, 0.8897], ["Ga", 0.016, 0.8404, 0.7249], ["Ga", 0.5347, 0.9481, 0.7143], ["Zr", 0.4481, 0.0588, 0.8843], ["O", 0.7722, 0.1627, 0.7867], ["O", 0.9489, 0.4034, 0.7497], ["O", 0.3422, 0.0484, 0.8428], ["O", 0.5111, 0.4388, 0.8388], ["Ga", 0.0117, 0.3494, 0.6588], ["Ga", 0.315, 0.3257, 0.6635], ["O", 0.7885, 0.5668, 0.8548], ["Ga", 0.6714, 0.6072, 0.8357], ["O", 0.5085, 0.4813, 0.6436]]}, "definitions": "The barrier for holes is the channel's valence edge less the insulator's, and that for electrons is the insulator's conduction edge less the channel's. By our own rule, the glass's valence edge passes over one filled level for every 20 anions, which in oxides usually puts it 0.2 to 0.7 eV under the highest, and with nitrogen can put it further. Its conduction edge passes over up to as many empty levels that are spread over fewer than ten atoms.", "run_times": ["r²SCAN and HSE06 on the channel's crystal (4 atoms): 11 s on 16 vCPUs (Intel Xeon).", "melt, quench and vibrations of the glass with PET-MAD, 6 runs (120 atoms): 2,066 to 2,532 s each on 4 vCPUs (AMD EPYC).", "r²SCAN relaxation of the glass in the DFT code, 6 runs (120 atoms): 149 to 357 s each on 16 vCPUs (AMD EPYC, Intel Xeon).", "levels of the glass in the DFT code, once with HSE06 and twice with dielectric-dependent PBE0, 6 runs (120 atoms): 392 to 522 s each on 16 vCPUs (AMD EPYC).", "melt and quench of the insulator on the channel with PET-MAD, 10 runs (302 atoms): 672 to 1,712 s each on 16 vCPUs (AMD EPYC, Intel Xeon).", "r²SCAN relaxation of the stack in the DFT code, 10 runs (392 atoms): 501 to 962 s each on 16 vCPUs (Intel Xeon)."]}